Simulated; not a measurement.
{"formula": "HfMoCr4", "space_group": "F-43m", "property": "Bader charges", "method": {"name": "r²SCAN, with Bader's analysis of the density", "program": "our DFT code", "known_error": "In our tests on over 100 crystals, our DFT code's and VASP's mean charges of an element differed by 0.01 e in the median, and by about 0.3 e at most, in perchlorates, where our DFT code's match a calculation with all the electrons."}, "notes": ["A Bader charge is not an oxidation state: in a salt it's usually smaller, and in an alloy it also counts how the atoms share the space.", "Our own script averages the atoms' charges, and gives any maximum of the density on a bond between two like atoms of a non-metal or metalloid to those atoms.", "Electrons between the atoms, as in an electride, count as an atom's unless the density has a maximum there.", "The values leave out spin–orbit coupling.", "The remaining notes are on the crystal's structure and ground state.", "r²SCAN puts the magnetic metals Cr, Fe and Co too low in energy beside many of their compounds, so one that has been made can seem unstable, most of all where that element is among its competing phases."], "values": {"mean_charges_e": {"Hf": 1.4, "Mo": -0.16, "Cr": -0.31}, "mean_basin_volumes_Å3": {"Hf": 13.1, "Mo": 17.5, "Cr": 13.0}}, "structure": {"cell": {"a": 6.908}, "sites": [["Hf", "4a", 0, 0, 0], ["Mo", "4c", 0.25, 0.25, 0.25], ["Cr", "16e", 0.6244, 0.6244, 0.6244]], "relaxed_in": "r²SCAN", "starting_structure": "a calculated one from the Alexandria database"}, "ground_state": {"method": "r²SCAN", "program": "our DFT code", "energy_above_hull_meV_per_atom": 229, "magnetic_order": "none"}, "run_times": {"this_property": ["Our DFT code, r²SCAN single point with Bader charges (6 atoms, 10×10×10 k-mesh): 21 s on 4 vCPUs (AMD EPYC)."]}}